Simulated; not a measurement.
{"formula": "W8Cr", "space_group": "I4/mmm", "property": "electric field gradients and quadrupole couplings", "method": {"name": "r²SCAN", "program": "dft", "known_error": "In our tests on 74 crystals, 83 quadrupole couplings of various elements lay typically 10% from the measured ones, and within 25% four times in five, though small ones can be far off."}, "notes": ["The gradients are for atoms at rest. Vzz is the tensor's principal value of largest size. A coupling is the size of eQVzz/h, for the isotope's tabulated quadrupole moment Q (Stone, IAEA, INDC(NDS)-0833, 2021). A site's number counts its element's sites in the structure's order.", "Spin–orbit coupling is left out, which can move the gradients at and beside W. In our tests it moved some heavy elements' by next to nothing, and Bi's in Bi₂Se₃ by over half.", "We haven't compared a gradient at W1 and W2 with measurement, so the known error doesn't cover it.", "The remaining notes are on the crystal's structure and ground state.", "r²SCAN puts the magnetic metals Cr, Fe and Co too low in energy beside many of their compounds, so one that has been made can seem unstable, most of all where that element is among its competing phases."], "caution": "Some of these results are doubtful; see the notes after them.", "structure": {"cell": {"a": 9.414, "c": 3.143}, "sites": [["W", "8h", 0.3361, 0.3361, 0], ["W", "8i", 0.3315, 0, 0], ["Cr", "2a", 0, 0, 0]], "relaxed_in": "r²SCAN", "starting_structure": "a calculated one from the Alexandria database"}, "values": {"sites": {"W1": {"Vzz_1e21_V_per_m2": -4.22, "asymmetry": 0.44}, "W2": {"Vzz_1e21_V_per_m2": -1.82, "asymmetry": 0.08}, "Cr": {"Vzz_1e21_V_per_m2": 0.77, "asymmetry": 0.0, "Vzz_axis": "along c", "isotope": "53Cr", "quadrupole_coupling_size_MHz": 2.78, "highest_NQR_line_MHz": 1.39}}}, "ground_state": {"method": "r²SCAN", "program": "dft", "energy_above_hull_meV_per_atom": 69, "magnetic_order": "none"}, "notes_on_the_results": {"notes": ["By Löwdin's projections, Cr's d orbitals hold 5.20 electrons, and dxy + dx²−y² − (dxz + dyz)/2 − dz² is +0.02, with z along the axis of Vzz. These counts move charge from anions to cations, so they compare only between sites with like neighbours, and to about 0.03 electron. A positive imbalance makes Vzz more positive, but uneven p orbitals, which aren't counted, often outweigh it.", "At W1 and W2, a coarser mesh of k-points may change the gradient by up to a quarter, or by 0.04 × 10²¹ V/m² where it is small."]}, "run_times": {"this_property": ["r²SCAN single point with electric field gradients (9 atoms, 3,000 k-points): 14 s on 16 vCPUs (AMD EPYC).", "r²SCAN single point with electric field gradients (9 atoms, 1,440 k-points): 41 s on 4 vCPUs (Intel Xeon).", "r²SCAN single point (9 atoms, 648 k-points): 42 s on 4 vCPUs (Intel Xeon).", "Together these used 9.3 vCPU-minutes."]}}